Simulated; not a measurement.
{"formula": "Mg5AgAu2In2", "space_group": "P4/mbm", "property": "orbital make-up of the electronic states", "method": {"name": "r²SCAN, with Löwdin's projections of the states", "program": "our DFT code", "known_error": "In our tests on 61 crystals, our DFT code and VASP agreed within 0.05 eV on a centre and 1 point on a share nine times in ten, but another choice of orbitals often changes a share by 10 to 60% of itself, and typically moves a centre by 0.1 eV, or by 0.3 for an early metal's d and 0.7 for a metal's p."}, "notes": ["Our DFT code projects the states on free atoms' orbitals, made orthogonal by Löwdin's method, and our own script averages over energy, so counts and shares are approximate.", "A shell's centre is the mean energy of the middle 80% of its filled states, over all its element's atoms, and its marks are the means around their 10% and 90% points. Its count includes its share of the bonds, so a formally empty shell has one too.", "Energies are from the Fermi level, and states are counted down to −12 eV, or −17 for In 5s and In 5p. A shell may have gaps between its marks, so its centre is a mean and needn't be a level. Weight in a distant band can pull a mark far out, and the centre too.", "Densities of states are of both spins, and are converged to about 5%, except beside narrow peaks and in dips. Those at the Fermi level are averaged over about 0.1 eV, so beside a steep edge they take in its tail.", "These states are calculated without spin–orbit coupling, which would split Au 5d and In 5p."], "caution": "Some of these results are doubtful; see the notes after them.", "values": {"filled_shells": {"Ag 4d": {"electrons_per_atom": 9.9, "centre_eV": -5.6, "lower_mark_eV": -6.1, "upper_mark_eV": -5.1}, "Au 5d": {"electrons_per_atom": 9.8, "centre_eV": -5.29, "lower_mark_eV": -6.0, "upper_mark_eV": -4.3}, "In 5s": {"electrons_per_atom": 1.5, "centre_eV": -5.2, "lower_mark_eV": -8.0, "upper_mark_eV": -1.6}, "In 5p": {"electrons_per_atom": 2.8, "centre_eV": -2.82, "lower_mark_eV": -6.5, "upper_mark_eV": -0.5}}, "states_at_the_fermi_level_per_eV_per_atom": 0.32, "mean_states_per_eV_per_atom_in_ranges_from_the_fermi_level": {"−1.5 to 0 eV": 0.33, "−0.3 to 0 eV": 0.31, "0 to 0.3 eV": 0.33, "0 to 1.5 eV": 0.34}, "shares_at_the_fermi_level_percent": {"In 5p": 32, "In 5s": 5, "Au 5d": 3, "Ag 4d": 1, "the rest": 59}, "states_at_the_fermi_level_per_eV_per_atom_of_its_element": {"Ag 4d": 0.03, "Au 5d": 0.045, "In 5s": 0.082, "In 5p": 0.52}}, "structure": {"cell": {"a": 11.476, "c": 3.174}, "sites": [["Mg", "2c", 0, 0.5, 0.5], ["Mg", "8j", 0.0341, 0.2017, 0.5], ["Ag", "2a", 0, 0, 0], ["Au", "4g", 0.3651, 0.8651, 0], ["In", "4g", 0.1864, 0.6864, 0]], "relaxed_in": "r²SCAN", "starting_structure": "a calculated one from the Alexandria database"}, "ground_state": {"method": "r²SCAN", "program": "our DFT code", "energy_above_hull_meV_per_atom": 76, "magnetic_order": "none"}, "notes_on_the_results": {"notes": ["Within 1.5 eV of the Fermi level the density of states, per eV and atom and averaged over about 0.1 eV, is highest (0.37) at +1.05 eV. Within 1.5 eV of the Fermi level it is lowest (0.30) at −0.05 eV.", "The rest of the states lies in shells that aren't named, such as most elements' outer s, or in no orbital, as between the atoms. At the Fermi level it is so large that the named shells are a poor description. Most metals' empty p shells aren't projected on, so their neighbours' counts and shares take in part of that weight.", "The remaining notes are on the crystal's structure and ground state.", "The crystal's relaxation moved far from the starting structure."]}, "run_times": {"this_property": ["Our DFT code, r²SCAN single point with density of states (20 atoms, 99 k-points, 756-point k-mesh for the density of states): 1.9 min on 16 vCPUs (Intel Xeon)."]}}